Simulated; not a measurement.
{"formula": "SnGe3Te4", "space_group": "Pmn2_1", "property": "surface energy and band edges", "of": {"face": "(0 1 0)", "termination": "Ge, with SnTe4 at 0.17 Å beneath it as cut"}, "method": {"name": "r²SCAN+rVV10 on a slab, with HSE06 for the band edges that are marked so", "program": "dft", "known_error": "In our tests on ten faces, ionisation energies were on average 0.4 eV off in HSE06 and 0.8 in r²SCAN, and up to 1.1 and 1.7 too low (MgO), and seven faces' affinities 0.3 and 0.4 eV off on average, and up to 0.9 and 1.2; the surface energy is untested."}, "notes": ["The slab is bare and stoichiometric. A learned potential (PET-OMat) chose its cut and starting positions, from which r²SCAN+rVV10 relaxed it, with its middle held. A reconstruction may have been missed.", "The values leave out spin–orbit coupling.", "The remaining notes are on the crystal's structure and ground state.", "Without spin–orbit coupling, a narrow gap in r²SCAN+rVV10 of a compound of Sb, Te, Hg or Tl can be too wide as well as too narrow."], "values": {"surface_energy_J_per_m2": 0.31, "ionisation_energy_eV": 4.3, "electron_affinity_eV": 3.73, "ionisation_energy_hse06_eV": 4.29, "electron_affinity_hse06_eV": 3.55, "gap_at_face_eV": 0.56, "tensile_surface_stress_averaged_over_directions_N_per_m": -0.1, "outer_atoms_move_out_from_slab_middle_A": {"Ge": -0.45}}, "structure": {"cell": {"a": 12.126, "b": 6.128, "c": 6.145}, "sites": [["Sn", "2a", 0, 0.2387, 0], ["Ge", "2a", 0, 0.7777, 0.4872], ["Ge", "4b", 0.2495, 0.2838, 0.4846], ["Te", "2a", 0, 0.2435, 0.5167], ["Te", "2a", 0, 0.7458, 0.033], ["Te", "4b", 0.2435, 0.7411, 0.5326]], "relaxed_in": "r²SCAN+rVV10", "starting_structure": "a calculated one from the Alexandria database", "slab": {"atoms": 48, "thickness_A": 18.4, "surface_cell": {"a": 6.15, "b": 12.13, "gamma": 90.0}}}, "ground_state": {"method": "r²SCAN+rVV10", "program": "dft", "energy_above_hull_meV_per_atom": 41, "magnetic_order": "none"}, "notes_on_the_results": {"notes": ["The cut breaks 2.7 Ge–Te (2.86 Å) and 2.7 Sn–Te (3.03 Å) bonds per nm², besides 5.4 Ge–Te (3.34 Å) contacts, for the two new faces together.", "Another cut of this face gives 0.34 J/m²."]}, "run_times": {"this_property": ["The learned potential PET-OMat, first guess at the structure, which DFT may not use (16 atoms): 16 s on 4 vCPUs (AMD EPYC).", "The learned potential PET-OMat, screening and relaxations of candidate slabs, 3 runs (at most 128 atoms): from 44 s (1 face) to 7.9 min (12 faces) on 16 vCPUs, summing to 10 min.", "r²SCAN+rVV10 single point, 16 runs: from 16 s (32 atoms, 6 k-points, cell with vacuum) to 92 s (48 atoms, 15 k-points, cell with vacuum) on 16 vCPUs (AMD EPYC), summing to 12 min.", "r²SCAN+rVV10 single point, 4 runs: from 33 s (16 atoms, 9 k-points, cell with vacuum) to 65 s (32 atoms, 6 k-points, cell with vacuum) on 4 vCPUs (AMD EPYC), summing to 3.5 min.", "r²SCAN+rVV10 relaxation in a fixed cell, 10 runs (cell with vacuum): from 27 s (16 atoms, 16 k-points, 5 steps) to 3.1 min (48 atoms, 8 k-points, 6 steps) on 16 vCPUs, summing to 16 min.", "r²SCAN+rVV10 single point with band energies, 5 runs (cell with vacuum): from 75 s (32 atoms, 25 k-points, bands at 20 k-points) to 3.4 min (48 atoms, 15 k-points, bands at 14 k-points) on 16 vCPUs, summing to 11 min.", "r²SCAN+rVV10 single point with band energies, 2 runs (16 atoms, bands at 1 k-point): 39 s (54 k-points) and 51 s (75 k-points) on 4 vCPUs (AMD EPYC).", "HSE06 single point with band energies (16 atoms, 54 k-points, bands at 9 k-points): 85 s on 32 vCPUs (AMD EPYC).", "HSE06 single point, 5 runs (cell with vacuum): from 4.3 min (16 atoms, 9 k-points) to 1.7 h (32 atoms, 6 k-points) on 16 vCPUs (AMD EPYC), summing to 2.9 h.", "Together these used 60 vCPU-hours.", "These runs were for 5 cuts of its faces together."]}}